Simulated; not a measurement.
{"subject": "Diffusion of one Mo adatom on two layers of pseudomorphic Ru on Ta(110)", "series": ["Adatoms on two layers of pseudomorphic Ru on Ta(110), in which the adatom changes", "Mo adatoms on Ta(110), with a pseudomorphic cap beneath them, in which the cap changes"], "substrate": "The cell has Ru₃₂Ta₄₈ and one adatom, in 11.37 × 11.37 Å at 109°, and is 24.7 Å high. It was cut from the bcc crystal (a = 3.281 Å in PBEsol), with close-packed rows along x, and its lowest 32 atoms are held. The added element's arrangement is a chosen model, begun on the sites that continue the metal's own stacking, and wasn't compared with others, such as mixed, clustered or misfitted ones. The clean slab was relaxed in each semilocal method, also from one random shake, after which it distorted by up to 1.01 Å in PBEsol (which lowers the cell by 10.06 eV) and by up to 0.98 Å in RPBE (which lowers the cell by 10.18 eV). Each method keeps its own lowest structure, and the others' began from r²SCAN+rVV10's. The lowest site's slab was also relaxed without its adatom. That found nothing lower in RPBE. It ended under that clean slab, by 1.93 eV in PBEsol (with atoms moved by up to 1.1 Å) and 5.97 eV in r²SCAN+rVV10 (with atoms moved by up to 1.1 Å). So there adsorption energies count from that reconstructed layer, which this cell's size may select, and whose arrangement the site may or may not share. The clean surface's other values, the changes from it and the names of places are of the first structure. No other reconstruction was tried, whatever the real face does.", "method": {"PBEsol": "Plane-wave PAW in the DFT code, with a cutoff of 420 eV (the middle of a smooth one), 3 × 3 k-points centred on Γ, Gaussian smearing of 0.15 eV extrapolated to zero, and a dipole correction. Sites and saddles were run without spin, unless a test of each found a lower magnetic state. Each site and saddle is converged to 0.03 eV/Å on DFT's own forces, and each saddle's DFT curvature along its path is negative or nearly zero, unless a doubt says otherwise. Forces had an SCF tolerance of 1e-6 eV an atom, which is looser than the default. Each energy had the default, and the program's search for lower electronic states. In a magnetic slab that search keeps the order of the slab's moments.", "r²SCAN+rVV10": "Converged in the same way at its own lattice constant (+0.4%), with a cutoff of 450 eV. Its points began at PBEsol's, and it had no search of its own for other sites or paths.", "RPBE": "Converged in the same way at its own lattice constant (+1.8%), with a cutoff of 420 eV. PBEsol's points didn't give its barriers, so it had a search of its own, from those paths.", "search": "The learned potential PET-MAD-S v1.6.0 and then PET-OMAD-S v1.0.0, corrected to this case's 296 PBEsol points, proposed the structures. From 22 unlike places it found 36 sites and traced 73 paths between sites. Exchange with the surface's atoms isn't covered. Every energy here is DFT's, but which sites a saddle joins, and the stability of each point in other directions, rest on that corrected potential.", "left_out": "The energies have no zero-point or thermal part, and no spin–orbit coupling. The cell is neutral, and the surface has no defects but those named."}, "known_errors": ["No measurement on a strained, capped, alloyed or partly covered metal was compared. Against 87 measured barriers on flat faces, mostly of metals, r²SCAN+rVV10's median error is 26% (0.08 eV), more often too high than too low, which misses our mark of 20%. Between cases that share an adatom or a substrate and differ by over 0.1 eV, it has the right order in 169 of 186 pairs, with a mean error of 47% of the mean difference. The measurements have errors too, and those of different laboratories sometimes differ severalfold. On the 67 that all three have, the median errors are 25% in r²SCAN+rVV10, 26% in PBEsol and 19% in RPBE.", "Against 26 measured adsorption energies of metal atoms, nearly all on metals, r²SCAN+rVV10's median error is 26% (0.53 eV; always guessing the measured median gives 15%), and it binds too strongly in 21. That misses our mark of 10%.", "A harder search from other starts, begun on another potential, was made for 24 random cases of this sort. It changed none of 31 barriers by over 0.03 eV, and 2 more had a value in only one of the searches. Rearranged structures are only met by chance, and it met one over 0.1 eV below the usual search's lowest in 1 of those cases. In one its lowest site was 1.6 eV (20%) higher.", "In 15 random cases on flat metals, two more layers with a finer k-mesh and more vacuum changed barriers by a mean of 0.01 eV (2% of their mean size) and at most 0.03 eV, and adsorption energies by a mean of 0.04 eV (1% or less of their mean size) and at most 0.14 eV. In 1 case the larger cell gave no barrier. In one more the two cells' lowest sites were unlike structures, 2.8 eV apart.", "In 11 random cases on flat metals, a wider cell changed barriers by a mean of 0.01 eV (3% of their mean size) and at most 0.07 eV, and adsorption energies by a mean of 0.04 eV (1% of their mean size) and at most 0.11 eV. In one more the two cells' lowest sites were unlike structures, 1.1 eV apart."], "meanings": "An adsorption energy is from the clean slab and the free atom, and is negative where the atom binds. A barrier for hopping is the highest saddle on the lowest route that was found from the adatom's lowest site to a copy of it, less that site's energy. A structure counts as rearranged, and not as a site, if an atom of the slab has left its place, or if the adatom lies over 2 Å below where it would touch the slab from above (by covalent radii). In an exchange the adatom takes a surface atom's place, and that atom becomes the adatom. Its barrier also counts from the lowest site.", "doubts": ["Some of these results are doubtful; see the notes after them."], "energies_eV": {"barrier for hopping, in the easiest direction": {"PBEsol": 0.548, "RPBE": 0.512}, "barrier for hopping, in any other direction": {"RPBE": 1.162}, "barrier for exchange with a surface atom": {"RPBE": 0.89}, "adsorption energy": {"PBEsol": -6.831, "RPBE": -5.282}, "adsorption energy in the rearranged structure": {"PBEsol": -6.985}}, "not_found": ["r²SCAN+rVV10 lacks a value where it didn't converge on such a point near the leading method's.", "r²SCAN+rVV10 lacks a value where a point relaxed away to another place.", "The barrier for hopping in any other direction isn't given in PBEsol, as PBEsol's lowest route is at its top mostly a shift of the whole reconstructed layer, and not a move of the adatom. That route's top lies 2.10 eV above the site."], "agreement_between_methods": ["The barrier for hopping spans 0.036 eV among these 2 methods, or 7% of their mean size.", "The adsorption energy spans 1.549 eV among these 2 methods, or 26% of their mean size.", "They agree on the sign of each energy that more than one of them gives."], "rates_per_second": {"about": "At 25, 100, 250 and 400 °C, for crossing one copy of that saddle from the site that its barrier counts from, by transition-state theory with no tunnelling or recrossing. Every method takes PBEsol's prefactors, which treat the adatom alone, on a held slab, as a quantum harmonic oscillator. The prefactors haven't been checked against measurements, and an error of 0.1 eV in a barrier changes a rate 49-fold at 25 °C and 5.6-fold at 400 °C.", "hopping, in the easiest direction": {"prefactor": "3.5e12, 3.5e12, 3.5e12, 3.5e12 (from vibrations of 3.7, 4.6 and 5.2 THz at the site, and 4.8 and 5.4 THz across the saddle)", "PBEsol": "1.9e3, 1.4e5, 1.8e7, 2.7e8", "RPBE": "7.8e3, 4.2e5, 4.1e7, 5.1e8", "fastest_over_slowest": "4.1, 3.1, 2.2, 1.9"}, "hopping, in any other direction": {"prefactor": "3.5e12, 3.5e12, 3.5e12, 3.5e12 (assumed to be that for hopping in the easiest direction, so these rates may be tenfold off or more)", "RPBE": "8.0e-8, 7.1e-4, 2.2e1, 6.9e3"}, "exchange with a surface atom": {"prefactor": "3.5e12, 3.5e12, 3.5e12, 3.5e12 (assumed to be that for hopping in the easiest direction, so these rates may be tenfold off or more)", "RPBE": "3.2e-3, 3.3e0, 9.3e3, 7.5e5"}}, "routes_in_PBEsol": {"barrier for hopping, in the easiest direction": "The route runs across [001]. On the corrected potential the route has 4 moves, of 1.7, 1.3, 1.7 and 1.3 Å, and advances by (-5.7, 0.0) Å."}, "sites_and_saddles_in_PBEsol": {"lowest site": {"nearest_neighbours_A": "1 Ru at 2.38, 1 Ru at 2.40, 1 Ru at 2.44, 1 Ru at 2.60, 1 Ru at 2.61", "height_over_the_clean_slab's_outermost_atom_A": 0.32, "most_displaced_atom_of_the_slab": "Ru, by 1.19 Å, with its neighbours 1 Mo at 2.40, 1 Ru at 2.55, 2 Ru at 2.56, 1 Ru at 2.63, 1 Ru at 2.66, 1 Ru at 2.79 Å", "adatom's_Bader_charge_e": 0.55, "adatom's_Hirshfeld_moment_muB": 0.0, "atoms_around_the_adatom_A": "Mo 0.00 0.00 0.00; Ru -0.08 -2.04 -1.22; Ru -1.32 1.97 -0.36; Ru 1.64 1.78 -0.32; Ru 1.25 -0.02 -2.28; Ru -1.53 0.02 -2.12; Ru 0.18 2.35 -2.40; Ru 2.74 -1.81 -1.30; Ru -2.97 -1.80 -1.28; Ru 0.37 4.02 -0.41"}, "saddle of the hop in the easiest direction": {"energy_over_the_lowest_site_eV": 0.548, "nearest_neighbours_A": "1 Ru at 2.29, 1 Ru at 2.34, 1 Ru at 2.61", "height_over_the_clean_slab's_outermost_atom_A": 0.49, "most_displaced_atom_of_the_slab": "Ru, by 1.16 Å, with its neighbours 1 Mo at 2.29, 1 Ru at 2.53, 1 Ru at 2.59, 1 Ru at 2.61 Å", "adatom's_Bader_charge_e": 0.49, "adatom's_Hirshfeld_moment_muB": 0.0, "adatom's_rough_share_of_the_motion_along_the_path": 0.83, "atoms_around_the_adatom_A": "Mo 0.00 0.00 0.00; Ru -0.38 2.19 -0.57; Ru 0.82 -1.60 -1.50; Ru -0.69 0.35 -2.49; Ru -2.05 -1.42 -1.38; Ru 2.36 2.08 -0.55; Ru 2.15 0.32 -2.46; Ru 1.01 2.67 -2.63; Ru -3.19 2.15 -0.55; Ru 3.63 -1.48 -1.49; Ru -1.86 2.70 -2.62"}, "saddle of the hop in another direction, whose barrier isn't given": {"energy_over_the_lowest_site_eV": 2.097, "nearest_neighbours_A": "2 Ru at 2.38, 1 Ru at 2.40, 1 Ru at 2.52, 1 Ru at 2.79", "height_over_the_clean_slab's_outermost_atom_A": 0.57, "most_displaced_atom_of_the_slab": "Ru, by 1.20 Å, with its neighbours 1 Mo at 2.40, 1 Ru at 2.42, 1 Ru at 2.51, 1 Ru at 2.66, 1 Ru at 2.70, 1 Ru at 2.71 Å", "adatom's_Bader_charge_e": 0.61, "adatom's_Hirshfeld_moment_muB": 0.0, "adatom's_rough_share_of_the_motion_along_the_path": 0.18, "atoms_around_the_adatom_A": "Mo 0.00 0.00 0.00; Ru 2.06 -0.98 -0.68; Ru -2.16 0.74 -0.67; Ru -1.45 -1.86 -0.48; Ru 1.71 1.76 -0.55; Ru -0.43 1.12 -2.52; Ru 0.29 -1.41 -2.51; Ru -0.58 2.84 -0.55; Ru 0.61 -3.13 -0.58; Ru 2.46 0.84 -2.69; Ru -2.61 -1.20 -2.61"}, "rearranged structure": {"energy_over_the_lowest_site_eV": -0.153, "nearest_neighbours_A": "1 Ru at 2.56, 2 Ru at 2.57, 2 Ru at 2.59, 1 Ru at 2.61, 1 Ru at 2.70, 1 Ru at 2.87, 1 Ru at 3.01", "height_over_the_clean_slab's_outermost_atom_A": -0.08, "most_displaced_atom_of_the_slab": "Ru, by 2.76 Å, with its neighbours 1 Ru at 2.39, 1 Ru at 2.52, 1 Ru at 2.54, 1 Ru at 2.60, 1 Ru at 2.61, 1 Mo at 2.70, 1 Ru at 2.70 Å", "adatom's_Bader_charge_e": 0.69, "adatom's_Hirshfeld_moment_muB": 0.0, "atoms_around_the_adatom_A": "Mo 0.00 0.00 0.00; Ru -1.35 -0.74 -2.04; Ru -1.37 2.17 0.08; Ru 0.16 1.64 -1.98; Ru 1.41 -2.17 0.10; Ru 1.46 -0.74 -2.01; Ru -1.40 -2.20 0.08; Ru 1.73 2.07 0.06; Ru -2.86 -0.09 -0.06; Ru 3.01 -0.10 -0.04; Ru 0.00 -3.08 -1.89; Ru -2.61 1.65 -2.05; Ru 0.28 3.95 0.38; Ru 3.09 1.61 -2.04"}}, "in_the_other_searches": {"RPBE": {"lowest site": {"nearest_neighbours_A": "2 Ru at 2.43, 1 Ru at 2.47, 2 Ru at 2.64", "size_of_the_adatom's_moment_muB": 0.0}, "saddle of the easiest hop": {"nearest_neighbours_A": "1 Ru at 2.31, 1 Ru at 2.38, 1 Ru at 2.66", "size_of_the_adatom's_moment_muB": 0.0}}}, "clean_surface": {"work_function_eV": {"PBEsol": 4.77, "r²SCAN+rVV10": 4.79, "RPBE": 4.48}, "top_layer's_d_band_centre_from_the_Fermi_level_eV": {"PBEsol": {"Ru": -1.29}}, "largest_Hirshfeld_moment_of_an_atom_muB": {"PBEsol": 0.0, "r²SCAN+rVV10": 2.07, "RPBE": 0.0}}, "free_atom": {"moment_muB": {"PBEsol": 6.0, "r²SCAN+rVV10": 6.0, "RPBE": 6.0}}, "notes_on_the_results": {"doubts": ["In RPBE another search's lowest site relaxed into a rearranged structure, 0.07 eV under its own. So its barriers are those of a metastable adatom.", "The search in PBEsol ended with a site or path that DFT hadn't converged and that might change a barrier.", "In PBEsol the routes are those of an earlier round of the search. The last round's corrected potential lost one of them, or put its site or top at a point that DFT hadn't converged, within 0.1 eV.", "PBEsol converged on a lower minimum than the one given, which the search's last paths don't include, so it may have missed a lower site.", "RPBE converged on a lower minimum than the one given, which the search's last paths don't include, so it may have missed a lower site.", "The search met a structure in which the atom has gone beneath the surface, or displaced or reacted with its atoms, and which is 0.15 eV lower in PBEsol and 0.07 eV lower in RPBE. So any barriers are those of a metastable adatom, and the barrier to that structure, which wasn't calculated, may be lower.", "At the lowest site the atom lies at least partly within the top layer, so it is no ordinary adatom, and a hop's barrier includes its climb out.", "At the saddle of the hop in another direction an atom far from the adatom has moved by 0.4 Å, so its energy probably depends on the cell's size.", "For the clean slab, the program warned in r²SCAN+rVV10 that it couldn't confirm the electronic state as the lowest.", "The clean slab is magnetic in r²SCAN+rVV10 (up to 2.07 μB on an atom), but not in PBEsol and RPBE. That magnetism may be an error of the functional, which its values then carry.", "The clean slab takes another structure in PBEsol and RPBE than in r²SCAN+rVV10, so their values are for unlike surfaces."]}, "run_times": ["r²SCAN+rVV10 relaxation of a bulk metal in the DFT code (1 atoms): 12 s on 8 vCPUs (AMD EPYC).", "r²SCAN+rVV10 relaxation of a clean slab (80 atoms): 2,605 s on 16 vCPUs (AMD EPYC).", "PBEsol relaxation of a bulk metal in the DFT code (1 atoms): 8 s on 8 vCPUs (AMD EPYC).", "PBEsol relaxation of a clean slab, 2 runs (80 atoms): 150 to 1,646 s each on 16 vCPUs (AMD EPYC).", "search for sites and paths on the learned potential PET-MAD-S v1.6.0 (81 atoms): 4,621 s on 8 vCPUs (AMD EPYC).", "PBEsol single points that steer the search in the DFT code, 42 runs (81 atoms): 100 to 1,149 s each on 16 vCPUs (AMD EPYC, AMD EPYC 9755, Intel Xeon, Intel Xeon 6975P-C, Intel Xeon Platinum 8488C).", "search for sites and paths on the learned potential PET-OMAD-S v1.0.0, corrected to the DFT points so far, 21 runs (81 atoms): 1,884 to 22,333 s each on 16 vCPUs (AMD EPYC, Intel Xeon).", "PBEsol points that settle a minimum, and its search for lower states, in the DFT code, 10 runs (81 atoms): 599 to 1,974 s each on 16 vCPUs (AMD EPYC, AMD EPYC 9755, Intel Xeon).", "PBEsol points that settle a saddle, and its search for lower states, in the DFT code, 22 runs (81 atoms): 387 to 2,660 s each on 16 vCPUs (AMD EPYC, AMD EPYC 9755, Intel Xeon, Intel Xeon 6975P-C).", "PBEsol single point of a clean slab, with the search for lower states, in the DFT code (80 atoms): 521 s on 16 vCPUs (AMD EPYC).", "PBEsol states of a free atom in the DFT code (1 atoms): 10 s on 8 vCPUs (AMD EPYC).", "PBEsol single points for the adatom's vibrations in the DFT code, 2 runs (81 atoms): 554 to 622 s each on 16 vCPUs (AMD EPYC 9755).", "r²SCAN+rVV10 single point of a clean slab, with the search for lower states, in the DFT code (80 atoms): 2,593 s on 16 vCPUs (Intel Xeon).", "r²SCAN+rVV10 states of a free atom in the DFT code (1 atoms): 25 s on 8 vCPUs (AMD EPYC).", "r²SCAN+rVV10 points that settle a minimum, and its search for lower states, in the DFT code, 6 runs (81 atoms): 280 to 626 s each on one H100.", "r²SCAN+rVV10 points that settle a saddle, and its search for lower states, in the DFT code, 6 runs (81 atoms): 5,137 to 11,980 s each on 16 vCPUs (AMD EPYC 9755, Intel Xeon 6975P-C, Intel Xeon Platinum 8124M).", "r²SCAN+rVV10 single points that steer the search in the DFT code, 14 runs (81 atoms): 116 to 213 s each on one H100.", "r²SCAN+rVV10 points that settle a saddle, and its search for lower states, in the DFT code, 2 runs (81 atoms): 184 to 229 s each on one H100.", "RPBE relaxation of a bulk metal in the DFT code (1 atoms): 9 s on 8 vCPUs (AMD EPYC).", "RPBE relaxation of a clean slab, 2 runs (80 atoms): 104 to 5,172 s each on 16 vCPUs (AMD EPYC).", "RPBE single point of a clean slab, with the search for lower states, in the DFT code (80 atoms): 2,000 s on 16 vCPUs (Intel Xeon).", "RPBE states of a free atom in the DFT code (1 atoms): 9 s on 8 vCPUs (AMD EPYC).", "RPBE points that settle a minimum, and its search for lower states, in the DFT code, 5 runs (81 atoms): 1,110 to 3,210 s each on 16 vCPUs (Intel Xeon 6975P-C, Intel Xeon Platinum 8488C).", "RPBE points that settle a saddle, and its search for lower states, in the DFT code, 10 runs (81 atoms): 362 to 1,527 s each on 16 vCPUs (AMD EPYC 9755, Intel Xeon 6975P-C, Intel Xeon Platinum 8488C).", "search for sites and paths on the learned potential PET-OMat-S v1.0.0, corrected to the DFT points so far, 3 runs (81 atoms): 402 to 644 s each on 16 vCPUs (AMD EPYC, Intel Xeon).", "RPBE single points that steer the search in the DFT code, 8 runs (81 atoms): 281 to 1,301 s each on 16 vCPUs (AMD EPYC 9755, Intel Xeon 6975P-C, Intel Xeon Platinum 8124M).", "search for sites and paths on the learned potential PET-OMat-S v1.0.0, corrected to the DFT points so far, 3 runs (81 atoms): 268 to 329 s each on 8 vCPUs (AMD EPYC, Intel Xeon).", "RPBE points that settle a minimum, and its search for lower states, in the DFT code, 3 runs (81 atoms): 48 to 93 s each on one H100.", "RPBE single points that steer the search in the DFT code (81 atoms): 16 s on one H100.", "PBEsol points that settle a minimum, and its search for lower states, in the DFT code, 2 runs (81 atoms): 67 to 89 s each on one H100.", "PBEsol relaxation of a clean slab (80 atoms): 17 s on one H100.", "PBEsol single point of a clean slab, with the search for lower states, in the DFT code (80 atoms): 30 s on one H100.", "r²SCAN+rVV10 relaxation of a clean slab (80 atoms): 129 s on one H100.", "r²SCAN+rVV10 single point of a clean slab, with the search for lower states, in the DFT code (80 atoms): 185 s on one H100.", "RPBE relaxation of a clean slab (80 atoms): 19 s on one H100.", "RPBE single point of a clean slab, with the search for lower states, in the DFT code (80 atoms): 33 s on one H100."]}